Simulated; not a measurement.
{"formula": "RbIO3", "space_group": "R3m", "property": "Pockels effect", "method": {"name": "r²SCAN perturbation theory for χ⁽²⁾, the Raman tensors, the Born charges and the vibrations at Γ, in a clamped cell at 0 K and at low optical frequency", "program": "The DFT code, with our own scripts for combining those by Veithen, Gonze and Ghosez's formula", "known_error": "In our tests on ten bulk crystals with gaps over 1.5 eV in r²SCAN, a main entry was typically 16% from the measured one and 0.6 to 1.3 times it, but three or four times off against films of AlN and GaN, and other entries were rougher."}, "notes": ["r is in Voigt's notation, with x along a and z along c. Symmetry gives the entries that aren't listed, and all change sign in the inverted crystal.", "Each largest value is over all polarisations of the light and directions of the field. The field's sense, which isn't given, is the one that makes r positive, and its parts' signs follow that.", "A field E changes the refractive index n by −n³rE/2.", "A direction in square brackets is a lattice vector's.", "The values leave out spin–orbit coupling.", "The remaining notes are on the crystal's structure and ground state.", "The gap in r²SCAN is typically 20 to 30% too narrow, by our tests.", "With spin–orbit coupling a gap in r²SCAN is usually too narrow, so it needn't be nearer the real one than the gap without."], "values": {"largest_r_pm_per_V": 8.16, "largest_n3r_pm_per_V": 48.4, "largest_n3r_over_the_permittivity_along_the_field_pm_per_V": 6.62, "of_the_largest_r": {"light_polarised": "at θ = 49° from z and φ = 30° from x", "field": "at θ = 53° from z and φ = 30° from x", "electrons_part_pm_per_V": 4.22, "ions_part_pm_per_V": 3.93, "clamped_permittivity_along_the_field": 7.42, "vibrations_that_give_most": [{"frequency_cm-1": 721, "part_pm_per_V": 3.23, "kinetic_energy": "87% on O and 13% on I"}, {"frequency_cm-1": 754, "part_pm_per_V": 1.1, "kinetic_energy": "92% on O"}, {"frequency_cm-1": 79, "part_pm_per_V": -0.72, "kinetic_energy": "67% on Rb, 21% on I and 12% on O"}]}, "of_the_largest_n3r": {"light_polarised": "along [1 −1 −1]", "field": "along [1 −1 −1]", "refractive_index": 1.816, "r_pm_per_V": 8.09, "electrons_part_pm_per_V": 4.19, "ions_part_pm_per_V": 3.9, "vibrations_that_give_most": [{"frequency_cm-1": 721, "part_pm_per_V": 3.33, "kinetic_energy": "87% on O and 13% on I"}, {"frequency_cm-1": 754, "part_pm_per_V": 1.06, "kinetic_energy": "92% on O"}]}, "of_the_largest_n3r_over_the_permittivity": {"light_polarised": "along [1 −1 −1]", "field": "at θ = 43° from z and φ = 150° from x", "refractive_index": 1.816, "r_pm_per_V": 7.93, "electrons_part_pm_per_V": 4.12, "ions_part_pm_per_V": 3.81, "clamped_permittivity_along_the_field": 7.17, "vibrations_that_give_most": [{"frequency_cm-1": 721, "part_pm_per_V": 2.79, "kinetic_energy": "87% on O and 13% on I"}, {"frequency_cm-1": 754, "part_pm_per_V": 1.34, "kinetic_energy": "92% on O"}]}, "r_pm_per_V": {"r33": -6.11, "r51": -4.87, "r13": -4.0, "r22": 2.97}, "electrons_parts_pm_per_V": {"r33": -2.98, "r51": -2.61, "r13": -2.25, "r22": 1.36}, "ions_parts_pm_per_V": {"r33": -3.13, "r51": -2.26, "r13": -1.76, "r22": 1.61}, "refractive_indices_for_light_polarised": {"across c": 1.864, "along c": 1.731}}, "structure": {"cell": {"a": 6.404, "c": 7.915}, "sites": [["Rb", "3a", 0, 0, 0], ["I", "3a", 0, 0, 0.4878], ["O", "9b", 0.1445, 0.8555, 0.3796]], "relaxed_in": "r²SCAN", "starting_structure": "a calculated one from the Materials Project"}, "ground_state": {"method": "r²SCAN", "program": "dft", "energy_above_hull_meV_per_atom": 0, "magnetic_order": "none"}, "notes_on_the_results": {"notes": ["The electrons' response keeps r²SCAN's own gap, which is about 3.2 eV on its k-mesh, though a mesh can miss the band edges. The cell is clamped, as above its acoustic resonances, so the part that a piezoelectric strain adds is left out."]}, "run_times": {"this_property": ["r²SCAN DFPT Raman tensors and χ⁽²⁾ with their ground state (5 atoms, 4×4×4 k-mesh, 8×8×8 k-mesh for the density and further k-points of its own for the field's response): 33 s on 16 vCPUs (Intel Xeon).", "r²SCAN DFPT Γ-point phonons, permittivity and Born charges with their ground state (5 atoms, 108 k-points, further k-points of its own for the field's response): 21 s on 4 vCPUs (AMD EPYC).", "Together these used 10 vCPU-minutes."]}}